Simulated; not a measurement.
{"formula": "EuGd2BeO5", "space_group": "P2_1/c", "property": "magnetic ordering temperature, exchange couplings and magnons", "method": {"name": "r²SCAN+U (U = 5.4 eV on Eu and 6.6 eV on Gd) linear response, with a classical Monte Carlo", "program": "The DFT code and UppASD 6.0.2", "known_error": "It gave 0.5 to 2.9 times the measured one, and came within a quarter for none."}, "notes": ["These values belong to the calculated collinear order, which may well not be the real one, and another order would have others.", "The spins are turned slightly, with all the electrons free to relax, and the energy is mapped on E = −Σ J e·e over pairs of unit vectors, so a positive J favours parallel spins.", "The model leaves out anisotropy, which can hold a collinear order against a small gain.", "The Curie–Weiss temperature is much rougher than an ordering temperature, and can have the wrong sign where couplings compete.", "A coupling's neighbours are the number of such pairs that an atom of its first site has, on average.", "With the same couplings, quantum spins S would have mean-field and Curie–Weiss temperatures (S + 1)/S times as large as these classical ones.", "The model leaves out the spins' dipolar energy, which matters where they order at a few kelvin.", "With a U the couplings and magnons may still be too strong. Classical spins order too low, which can hide that in the temperature.", "An element's sites are numbered as they come in the structure.", "The remaining notes are on the crystal's structure and ground state.", "r²SCAN can make the volume of a compound of divalent Eu 5% too small.", "r²SCAN puts europium's filled 4f states too high, so the real gap may be much wider than r²SCAN's.", "r²SCAN can choose the wrong magnetic order, or give one to a crystal that really has none."], "caution": "Some of these results are doubtful; see the notes after them.", "structure": {"cell": {"a": 7.126, "b": 6.475, "c": 9.395, "beta": 90.44}, "sites": [["Eu", "4e", 0.0203, 0.0821, 0.3277], ["Gd", "4e", 0.2507, 0.5953, 0.4775], ["Gd", "4e", 0.4774, 0.083, 0.3236], ["Be", "4e", 0.2549, 0.1926, 0.5996], ["O", "4e", 0.0592, 0.1938, 0.0657], ["O", "4e", 0.269, 0.1325, 0.7747], ["O", "4e", 0.2745, 0.6658, 0.7208], ["O", "4e", 0.2707, 0.522, 0.0092], ["O", "4e", 0.4431, 0.181, 0.0687]], "relaxed_in": "r²SCAN", "starting_structure": "a measured one from the Crystallography Open Database"}, "values": {"curie_temperature_K": null, "mean_field_temperature_K": null, "curie_weiss_temperature_K": 17, "model_keeps_the_order": false, "magnon_bandwidth_meV": null, "mean_spins_with_what_they_induce_μB": {"Eu": 7.0, "Gd1": 7.0, "Gd2": 7.0}, "chief_couplings": [{"pair": "Eu–Gd2", "distance_Å": 3.26, "neighbours": 1, "spins": "opposed", "J_meV": 2.49}, {"pair": "Eu–Gd2", "distance_Å": 5.04, "neighbours": 1, "spins": "opposed", "J_meV": -0.3}, {"pair": "Eu–Gd2", "distance_Å": 5.04, "neighbours": 1, "spins": "opposed", "J_meV": -0.21}, {"pair": "Eu–Gd1", "distance_Å": 3.39, "neighbours": 1, "spins": "opposed", "J_meV": 1.76}, {"pair": "Eu–Gd1", "distance_Å": 3.45, "neighbours": 1, "spins": "opposed", "J_meV": 1.43}, {"pair": "Gd1–Gd2", "distance_Å": 3.4, "neighbours": 1, "spins": "parallel", "J_meV": 0.37}, {"pair": "Gd1–Gd2", "distance_Å": 3.44, "neighbours": 1, "spins": "parallel", "J_meV": 0.19}, {"pair": "Eu–Eu", "distance_Å": 3.42, "neighbours": 1, "spins": "parallel", "J_meV": 1.85}, {"pair": "Eu–Eu", "distance_Å": 3.56, "neighbours": 2, "spins": "parallel", "J_meV": 1.56}]}, "ground_state": {"method": "r²SCAN", "program": "dft", "energy_above_hull_meV_per_atom": 0, "magnetic_order": "ferrimagnetic", "kind_of_order_is_decided_in_this_method": false}, "notes_on_the_results": {"notes": ["Europium's couplings are weak, so they can be sensitive to the PAW data, to the U, and to the orbitals on which that acts, which here are orthogonalised pseudo-atomic ones.", "In this calculation it is an insulator.", "All of one atom's couplings add up to: Eu +0.55, Gd1 −3.19, Gd2 −1.15 meV. In such a sum each counts as positive where it favours this order. The model fades them out between 7 and 14 Å, and each sum is of the faded ones, though the chief couplings are given whole. Couplings that aren't listed change these sums markedly. In the model, parallel spins lie 2.9 meV per spin below this order, with the structure held.", "Cooled in UppASD, the model ends in a spiral or canted state, 3.1 meV per spin below this order. In that state the Eu–Gd2 pairs at 3.26 Å that are opposed in this order have a mean cosine of +0.97, and the Eu–Gd1 pairs at 3.39 Å that are opposed in this order have a mean cosine of +0.95.", "In a classical Monte Carlo (UppASD) the cooled state orders at 12 K, against 27 K in mean field. Since that state isn't the collinear order that was calculated, neither of its temperatures is given as a value. Couplings from small turns may not hold so far from the calculated order, so they suggest only that turning some spins would lower it. In a ferrimagnet the Curie–Weiss temperature describes only the susceptibility far above the transition, and says little about the transition itself.", "The response is on a k-mesh of 48 points, with a smearing of 0.05 eV.", "The remaining notes are on the crystal's structure and ground state.", "The magnetic order is undecided, since the lowest states are too close to rank with confidence."]}, "run_times": {"this_property": ["r²SCAN+U single point (36 atoms, 36 k-points, spin-polarised, light settings): 22 s on 16 vCPUs (AMD EPYC).", "r²SCAN+U single point with exchange couplings (36 atoms, 48 k-points, spin-polarised): 23 min on 16 vCPUs (Intel Xeon).", "UppASD, classical Heisenberg Monte Carlo temperature scan with the model's ground state (12 spins and 1,870 couplings per cell, supercells of some thousands of spins): 2.2 min on 2 vCPUs (AMD EPYC).", "Together these used 6.3 vCPU-hours."]}}